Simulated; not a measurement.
{"formula": "LiTl2USe4", "space_group": "P2/m", "property": "effective masses", "method": {"name": "r²SCAN+rVV10 without spin–orbit coupling or phonons, as the bare bands' conductivity masses, averaged over each edge's carriers at 300 K", "program": "The DFT code and BoltzTraP2 26.3.1"}, "notes": ["A carrier's mass is the harmonic mean over directions.", "The distance to the next band is the least at one k-point, among the states within 0.1 eV of the edge.", "The moments are held in their order, which a real crystal may have lost at 300 K. Another order, even of nearly the same energy, can halve or double a heavy mass.", "In reality an actinide's 5f bands are much changed by spin–orbit coupling and by correlation, which are left out, so the figures for any edge that is made of them are only a rough guide.", "The remaining notes are on the crystal's structure and ground state.", "A partly filled 5f shell has several states in r²SCAN, and a calculation can end in one that is up to 0.1 eV per atom above the lowest, with another gap and another ranking of the magnetic orders.", "The ground state's moments on uranium are the spins alone, without the orbital moments that spin–orbit coupling brings. The real moments on uranium, and their order, may be quite different, or they may vanish.", "r²SCAN puts the filled 5f levels of uranium too high and the empty ones too low, so the real gap may be much wider than r²SCAN's.", "With spin–orbit coupling a gap in r²SCAN+rVV10 is usually too narrow, so it needn't be nearer the real one than the gap without.", "r²SCAN+rVV10 can choose the wrong magnetic order, or give one to a crystal that really has none."], "caution": "Some of these results are doubtful; see the notes after them.", "values": {"electron_mass_mₑ": 4.6, "electron_masses_by_direction_mₑ": {"along b": 2.6, "at 6° from c": 4.6, "at 6° from the normal to the bc plane": 20}, "electron_density_of_states_mass_mₑ": 5.7, "effective_density_of_conduction_states_at_300_K_per_cm3": 3.4e+20, "distance_to_the_next_conduction_band_of_its_spin_eV": 0.08, "hole_mass_mₑ": 1.1, "hole_masses_by_direction_mₑ": {"at 10° from the normal to the ab plane": 0.47, "along b": 2.4, "at 10° from a": 4.4}, "hole_density_of_states_mass_mₑ": 2.2, "effective_density_of_valence_states_at_300_K_per_cm3": 7.9e+19, "distance_to_the_next_valence_band_of_its_spin_eV": 0.33}, "structure": {"cell": {"a": 6.798, "b": 4.179, "c": 7.957, "beta": 106.91}, "sites": [["Li", "1a", 0, 0, 0], ["Tl", "1f", 0, 0.5, 0.5], ["Tl", "1g", 0.5, 0, 0.5], ["U", "1e", 0.5, 0.5, 0], ["Se", "2m", 0.2672, 0, 0.7998], ["Se", "2n", 0.2498, 0.5, 0.2028]], "relaxed_in": "r²SCAN+rVV10", "starting_structure": "a calculated one from the Alexandria database"}, "ground_state": {"method": "r²SCAN+rVV10", "program": "dft", "energy_above_hull_meV_per_atom": 16, "magnetic_order": "antiferromagnetic"}, "notes_on_the_results": {"notes": ["The gap of these bands, 0.58 eV, is well under HSE06's, 1.25, so their edges may be other states than the real ones, or have other shapes.", "The magnetic cell is twice as large as the crystal's primitive cell. That folds the bands, so the next band can be the same one, brought from another wavevector."], "on_the_method": {"known_error": "We have no test on magnets or on bands as narrow as its electrons', whose masses depend strongly on the functional, and whose real carriers often hop as small polarons."}}, "run_times": {"this_property": ["r²SCAN+rVV10 single point with band energies, 6 runs (16 atoms, 105 k-points, spin-polarised): from 16 s (bands at 40 k-points) to 5.7 min (bands at 279 k-points) on 16 vCPUs, summing to 12 min.", "BoltzTraP2, band interpolation and Boltzmann transport (16 atoms, 10 bands, 539 irreducible k-points): 24 s on 4 vCPUs (AMD EPYC).", "Together these used 3.2 vCPU-hours."]}}